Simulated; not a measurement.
{"formula": "ZnSnP14", "space_group": "Pnma", "property": "point defect", "of": {"defect": "Zn vacancy"}, "method": {"name": "r²SCAN supercell at one k-point, searched from several starting structures in PBEsol, corrected for its size, and set against HSE06's band edges", "program": "VASP 6.6.1, with our DFT code for the band edges and the permittivity, and pydefect 0.10.1 for the correction", "known_error": "This sort of defect wasn't checked systematically, but donors' levels deeper than 0.1 eV were 0.4 eV from measured ones on average, and anion vacancies' 0.6 eV; formation energies were 0.5 eV off for Schottky and Frenkel pairs, nearly all in halides, and a like calculation of neutral oxygen vacancies was 0.8 eV off."}, "notes": ["Charges from +2 to −2 were calculated, in a supercell of 64 atoms whose images lie 9.8 Å apart. There, at one mean-value k-point, away from Γ, VASP relaxed 16 defect structures with PBEsol, and then, with r²SCAN, the best at each charge that the defect held. A relaxation stops, often at its first step in the second functional, once it is predicted to gain under 4 meV more in the first or 8 meV in the second, and that gain is counted. One that runs out of steps may have up to 50 meV left. The size correction (after Kumagai and Oba) uses a static permittivity of 9 to 29 by axis.", "Only the nearest neighbours are listed, so longer bonds may be left out.", "The remaining notes are on the crystal's structure and ground state.", "The gap in r²SCAN is typically 20 to 30% too narrow, by our tests."], "caution": "Some of these results are doubtful; see the notes after them.", "values": {"stable_charges": null, "transition_levels": null, "formation_energy_with_fermi_level_at_valence_band_top_eV": null, "formation_energy_with_fermi_level_in_mid_gap_eV": null}, "structure": {"cell": {"a": 12.928, "b": 9.809, "c": 10.717}, "sites": [["Zn", "4c", 0.1728, 0.25, -0.0061], ["Sn", "4c", 0.3252, 0.25, 0.5936], ["P", "4c", 0.0262, 0.25, 0.8453], ["P", "4c", 0.0951, 0.25, 0.3946], ["P", "4c", 0.3168, 0.25, 0.8468], ["P", "4c", 0.4516, 0.25, 0.2228], ["P", "8d", 0.0239, 0.5776, 0.8521], ["P", "8d", 0.0573, 0.0825, 0.7135], ["P", "8d", 0.0874, 0.5773, 0.4101], ["P", "8d", 0.1434, 0.0523, 0.1242], ["P", "8d", 0.1869, 0.0785, 0.3204]], "relaxed_in": "r²SCAN", "starting_structure": "a calculated one from the Materials Project"}, "ground_state": {"method": "r²SCAN", "program": "our DFT code", "energy_above_hull_meV_per_atom": 0, "magnetic_order": "none"}, "notes_on_the_results": {"notes": ["The band edges are HSE06's, by our DFT code, 1.9 eV apart. Aligned by the mean electrostatic potential, HSE06's valence-band top lies 0.26 eV below r²SCAN's, and its conduction-band bottom 0.18 eV above r²SCAN's, whose gap is 1.45 eV with the supercell's settings. These values leave out spin–orbit coupling, which hardly changes the ground state's gap. Unless it is said below, a deep level stays put while those edges move, so its depth changes by that edge's shift.", "The defect's levels aren't settled, since at a charge of +2 the whole cell rearranged. Started from the same rearrangement, the perfect supercell gains nothing that matters in PBEsol, so the rearrangement is the defect's own, and reaches too far for this cell.", "The study goes on without counting those runs of the defect, so none of the numbers below is settled. That leaves no calculated state at a charge of +2, though one there may be stable. It may lie far lower, so any formation energy below may be far too high, and any charge beyond those that were calculated is a guess. As the Fermi level rises through the gap, the defect's charge goes from 0 to −2. (0/−2) lies 0.75 eV above the valence-band top and 1.13 eV below the conduction-band bottom. It takes more than one electron at once (negative U), and there the charge −1 lies 0.27 eV higher.", "At a charge of 0, one P atom nearby moves 1.0 Å, and then has 3 P at 2.24 to 2.33 Å, while 4 other P atoms move 0.5 to 0.8 Å. At a charge of −2, its 4 nearest P (at first 2.42 to 2.47 Å away) move about 0.05 Å outwards.", "Formation energy, not settled: 0.65 eV with the Fermi level in mid-gap (1.03 eV at the valence-band top and −1.24 eV at the conduction-band bottom), under the conditions of growth that favour the defect most, with a chemical potential, counted from the element at 0 K, of −1.32 eV for Zn, in equilibrium with elemental P and solid SnP₂ (structure by analogy). Under the conditions that favour it least, it costs 0.39 eV more. Where the energy is below zero, the defect would form until it had moved the Fermi level.", "At a charge of −1 the defect can capture a hole from the valence-band top, which frees 1.02 eV. Its luminescence isn't settled, since its levels aren't, so these numbers are only for information. The atoms then move, by 12.8 amu^½ Å in mass-weighted distance, and give 0.46 eV to phonons, so the emission peaks at 0.57 eV. Of that relaxation, 0.05 eV is the correction for the cell's size, mostly for the ions' polarisation beyond it. The motion and its forces are only those within the cell. By the forces that set off that motion, the phonons' mean energy is 10 meV, and so the Huang–Rhys factor is 46. That makes the band 0.16 eV wide at half its height in the cold, and 0.36 eV at 300 K. The two states' parabolas cross 0.17 eV up, which is the classical barrier to capture without light. Any error in HSE06's gap passes into these energies. This capture is at the level (0/−1), 1.02 eV above the valence-band top and 0.86 eV below the conduction-band bottom. That isn't among the levels above, since the state at a charge of −1 misses being stable by 0.27 eV where it comes nearest. In that state, with one unpaired electron and 56% of the atoms' spin on two P and one Sn, its 4 nearest P (at first 2.42 to 2.47 Å away) move about 0.05 Å outwards.", "At a charge of +2 at least one starting structure didn't settle, or rearranged the whole cell, and is left out.", "These further numbers aren't settled. A state at a charge of +2 isn't counted, since the whole cell rearranged. If it is counted, then by r²SCAN's own states, at +2, 0, −1 and −2, the uncounted state at a charge of +2 misses being stable by 0.27 eV. A carrier in a wide orbital is counted from its band edge there, and moves with it from r²SCAN to HSE06. The energy of so spread a hole depends on the cell. At its one k-point, the perfect crystal's highest filled level lies 0.13 eV below the valence-band top."]}, "run_times": {"this_property": ["Our DFT code, r²SCAN single point (64 atoms, 8 k-points): 13 s on 16 vCPUs (AMD EPYC).", "Our DFT code, HSE06 single point with band energies (64 atoms, 4 k-points, bands at 1 k-point): 4.7 min on 32 vCPUs (AMD EPYC).", "Our DFT code, r²SCAN single point with band energies (64 atoms, 3×3×3 k-mesh, bands at 4 k-points): 23 s on 16 vCPUs (AMD EPYC).", "Our DFT code, r²SCAN DFPT Γ-point phonons, permittivity and Born charges with their ground state (64 atoms, 24 k-points, further k-points of its own for the field's response): 15 min on 16 vCPUs (AMD EPYC).", "Our DFT code, r²SCAN DFPT Γ-point phonons with their ground state (64 atoms, 72 k-points): 50 min on 16 vCPUs (AMD EPYC).", "pydefect, finite-size charge corrections, 16 runs: 2 to 3 s each on 4 vCPUs (AMD EPYC), summing to 45 s.", "Its runs, timed or not, include those on the perfect crystal, and any on an element, but not those behind its hull of competing phases."]}}